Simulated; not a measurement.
{"formula": "ZnP2N4", "space_group": "R-3", "property": "spin–orbit splittings at the band edges", "method": {"name": "r²SCAN with spin–orbit coupling", "program": "dft", "known_error": "In our tests on 11 semiconductors with no atom heavier than tellurium, r²SCAN's split-off energies were typically 5% under the measured ones (in Carrier and Wei, arXiv:cond-mat/0403409), while its gaps are usually too narrow, and its spin splittings have had only one test against measurement (Sakano et al., arXiv:1205.3005)."}, "notes": ["The bands, and so the gap, were made self-consistent with spin–orbit coupling, with no atom moved.", "The crystal has an inversion, which with time reversal keeps every level twofold, so no band's spins are split.", "Coordinates of k are in the reciprocal axes of the conventional cell.", "The remaining notes are on the crystal's structure and ground state.", "The gap in r²SCAN is typically 20 to 30% too narrow, by our tests."], "structure": {"cell": {"a": 13.271, "c": 8.724}, "sites": [["Zn", "18f", 0.0179, 0.2123, 0.2548], ["P", "18f", 0.004, 0.2024, 0.9173], ["P", "18f", 0.0223, 0.2147, 0.584], ["N", "18f", 0.0031, 0.6509, 0.7524], ["N", "18f", 0.0613, 0.194, 0.7537], ["N", "18f", 0.0886, 0.2122, 0.0568], ["N", "18f", 0.1069, 0.2172, 0.4462]], "relaxed_in": "r²SCAN", "starting_structure": "a guess, made by putting other elements into another crystal's structure, and relaxing or resizing it with learned potentials"}, "values": {"r²SCAN_gap_without_the_coupling_eV": 4.98, "r²SCAN_gap_with_the_coupling_eV": 4.97, "valence_top_at": "near k = (0, 0.04, 0.71)", "conduction_bottom_at": "near k = (0.12, 0.63, 0.22)", "valence_spin_splitting_meV": 0, "valence_spin_splitting_coefficient_α_eV_Å": 0, "conduction_spin_splitting_meV": 0, "conduction_spin_splitting_coefficient_α_eV_Å": 0}, "ground_state": {"method": "r²SCAN", "program": "dft", "energy_above_hull_meV_per_atom": 0, "magnetic_order": "none"}, "notes_on_the_results": {"notes": ["Without the coupling, neither edge is a threefold level that lies clear of the other bands, so no split-off energy is given."]}, "run_times": {"this_property": ["r²SCAN+SOC single point with band energies (42 atoms, 3×3×3 k-mesh, with a search for the band edges over many further k-points): 30 s on 16 vCPUs (AMD EPYC)."]}}